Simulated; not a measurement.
{"formula": "Sr2MnSnO6", "space_group": "P4/mmm", "property": "magnetic ground state among collinear orders", "method": {"name": "r²SCAN+U (U = 1.7 eV on Mn)", "program": "dft", "known_error": "On oxides and halides with a U in our tests, it told rightly whether a magnet has a net moment or is an antiferromagnet in 158 of 184, missed measured ordered moments by 0.3 μB on average, and gave an order to 10 of 11 that really have none. Its competing phases and elements may have used one too. Put on one zero, their energies agreed within 0.13 meV per atom in nine of ten, but about one magnetic run in fifty ended in another state."}, "notes": ["The moments are spins alone, and a site's is that within a sphere whose radius is about 0.4 of its atom's shortest bond.", "The values with spin–orbit coupling rest on a further run, with no atom moved and the spins started along c. All the others leave it out.", "In our tests on oxides, the gap in r²SCAN with a U missed measured ones by 0.5 eV on average, and was about as often too wide as too narrow."], "caution": "Some of these results are doubtful; see the notes after them.", "values": {"magnetic_order": "antiferromagnetic", "kind_of_order_is_decided_in_this_method": true, "net_moment_μB_per_formula_unit": 0.0, "site_moments_μB": {"Mn": [2.57, -2.57]}, "with_spin_orbit": {"sizes_of_spin_moments_μB": {"Mn": 2.57}}, "without_it_on_the_same_k_points": {"sizes_of_spin_moments_μB": {"Mn": 2.57}}, "list_of_orders": [{"order": "the ground state's order (spins opposed in all of the Mn–Mn pairs at 3.95 Å and all at 7.87 Å)", "energy_meV_per_magnetic_atom": -13.4}, {"order": "spins opposed in all of the Mn–Mn pairs at 3.95 Å and none at 7.87 Å", "energy_meV_per_magnetic_atom": -12.8}, {"order": "spins opposed in half of the Mn–Mn pairs at 3.95 Å and none at 7.87 Å", "energy_meV_per_magnetic_atom": -5.3}, {"order": "spins opposed in half of the Mn–Mn pairs at 3.95 Å and all at 7.87 Å", "energy_meV_per_magnetic_atom": -4.9}, {"order": "parallel spins", "energy_meV_per_magnetic_atom": 0}]}, "structure": {"cell": {"a": 3.942, "c": 7.879}, "sites": [["Sr", "2g", 0, 0, 0.2349], ["Mn", "1c", 0.5, 0.5, 0], ["Sn", "1d", 0.5, 0.5, 0.5], ["O", "2e", 0, 0.5, 0.5], ["O", "2f", 0, 0.5, 0], ["O", "2h", 0.5, 0.5, 0.2367]], "relaxed_in": "r²SCAN+U (U = 1.7 eV on Mn)", "starting_structure": "a calculated one from the Alexandria database"}, "ground_state": {"method": "r²SCAN+U", "program": "dft", "energy_above_hull_meV_per_atom": 62}, "notes_on_the_results": {"notes": ["By their coarse meshes of k-points, the list's energies can be several meV off.", "Another structure of this formula, one from the Materials Project in space group Fm-3m, lies 20 meV per atom below the crystal.", "Spins are opposed in all of the Mn–Mn pairs at 3.94 Å and in none at 5.57 Å. The spins form alternating (111) layers, 2.6 Å apart. The pairs that O bridges at over 140° are Mn–O–Mn at 3.94 Å (180°), all opposed.", "This is the lowest state found from 11 collinear starts. The list's distances and energies, per Mn, are from rougher runs with fewer k-points, on the structure relaxed from parallel spins. With the two compared states relaxed and with the full k-points, this state lies 13.7 meV per Mn below parallel spins. The list leaves out further states, from +0.5 up. In the list, the states at −5.3, −4.9 and 0 are metals."]}}